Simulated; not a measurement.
{"formula": "Cs4CaCd3Cl12", "space_group": "Im-3m", "property": "relaxed structure and formation energy", "method": {"name": "r²SCAN+rVV10", "program": "dft"}, "notes": ["A learned potential took the relaxation's first steps, and DFT finished it. No distortion of lower symmetry was looked for, except any that an order of spins or orbitals brings, so the crystal may be unstable against one.", "The hull is built from a list of measured and predicted phases of these elements, in the same method. Most of those were relaxed by a learned potential and then loosely by DFT, which in a few left the potential's cell as it was.", "A label such as Cl1 counts that element's sites, in the structure's order.", "The formation energy is relative to bcc Cs, fcc Ca, hcp Cd and Cl₂ molecules.", "Our list of phases has no other structure of this formula, so none was compared.", "The gap of a halide in r²SCAN+rVV10 is typically 25 to 35% too narrow, by our tests."], "caution": "Some of these results are doubtful; see the notes after them.", "values": {"formation_energy_eV_per_atom": -2.07, "energy_above_hull_meV_per_atom": 0, "cohesive_energy_eV_per_atom": 3.32, "band_gap_eV": 3.41, "density_g_per_cm3": 3.82, "volume_Å3_per_atom": 29.0, "magnetic_order": "none", "dimensions_of_bonding": 3, "is_polar": false, "nearest_neighbours_Å": {"Cd–Cl": 2.58, "Ca–Cl": 2.67, "Cs–Cl": 3.71}, "neighbours": {"Cs": "12 Cl at 3.71 Å [CsCl₁₂ cuboctahedron]", "Ca": "6 Cl at 2.67 Å [CaCl₆ octahedron]", "Cd": "6 Cl (2 at 2.58 and 4 at 2.63 Å) [CdCl₆ octahedron]", "Cl1": "2 Cd at 2.63 Å (180° apart) and 4 Cs at 3.71 Å", "Cl2": "1 Cd at 2.58 Å, 1 Ca at 2.67 Å and 4 Cs at 3.71 Å"}, "lowest_mixture_of_other_formulas": [{"formula": "CsCdCl3", "space_group": "P6_3/mmc", "share_of_atoms": 0.75, "formation_energy_eV_per_atom": -1.864, "structure_is_from": "the Materials Project"}, {"formula": "CsCaCl3", "space_group": "Pm-3m", "share_of_atoms": 0.25, "formation_energy_eV_per_atom": -2.691, "structure_is_from": "the Materials Project"}], "energy_above_that_mixture_meV_per_atom": 0}, "structure": {"cell": {"a": 10.507}, "sites": [["Cs", "8c", 0.25, 0.25, 0.25], ["Ca", "2a", 0, 0, 0], ["Cd", "6b", 0, 0.5, 0.5], ["Cl", "12d", 0.25, 0, 0.5], ["Cl", "12e", 0.2542, 0, 0]], "relaxed_in": "r²SCAN+rVV10", "before_relaxation": {"source": "a calculated one from the Alexandria database", "space_group": "Im-3m", "cell": {"a": 10.715}, "sites": [["Cs", "8c", 0.25, 0.25, 0.25], ["Ca", "2a", 0, 0, 0], ["Cd", "6b", 0, 0.5, 0.5], ["Cl", "12d", 0.25, 0, 0.5], ["Cl", "12e", 0.254, 0, 0]]}}, "notes_on_the_results": {"notes": ["Through its 6 Cl, Ca shares corners with 6 Cd. Through its 6 Cl, Cd shares corners with 2 Ca and 4 Cd (Cd–Cl–Cd 180°). That count leaves out Cs.", "No moments survive from a start with parallel spins.", "Whether the band gap is direct is left open, since the calculated cell is nearly 4 copies of a smaller one, whose bands it folds together."], "on_the_method": {"known_error": "On compounds with a large volume per atom in our tests, it missed measured formation enthalpies by 0.06 eV per atom and volumes by 1.7% on average. Its competing phases and elements may have used any of our builds. Put on one zero, their energies agreed within 0.13 meV per atom in nine of ten, but about one magnetic run in fifty ended in another state."}}, "run_times": {"relaxation_and_ground_state": ["The learned potential PET-MAD, first guess at the structure, which DFT may not use (20 atoms): 13 s on 4 vCPUs (AMD EPYC).", "r²SCAN+rVV10 single point, 2 runs (20 atoms): 23 s (3×3×3 k-mesh, spin-polarised) and 30 s (4×4×4 k-mesh) on 4 vCPUs (Intel Xeon).", "r²SCAN+rVV10 relaxation (20 atoms, 3×3×3 k-mesh, 4 steps): 7 s on 16 vCPUs (Intel Xeon).", "r²SCAN+rVV10 single point with band energies (20 atoms, 3×3×3 k-mesh, bands at 22 k-points): 8 s on 16 vCPUs (Intel Xeon).", "r²SCAN+rVV10 single point with band energies (20 atoms, 3×3×3 k-mesh, bands at 2 k-points): 21 s on 4 vCPUs (Intel Xeon).", "Together these used 9.8 vCPU-minutes."]}}